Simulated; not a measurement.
{"fragment": "AlHCl", "formula": "AlHCl", "face": "IrAl(110)", "about": "Part of a network of reactions for the thermal atomic layer deposition of IrAl on itself. The slab was cut from the crystal at rev-vdW-DF2's lattice (a = 3.006 Å), and is 6.5 Å thick, with its lowest 50% of atoms held and Al and Ir outermost. In rev-vdW-DF2 it had the lowest surface energy, by only 1 to 3%, of 8 endings of 5 low-index faces that aren't polar, each in its smallest cell, at chemical potentials midway between those of the film's equilibria with its two neighbouring solids. In rev-vdW-DF2's tests of this slab with Cl, CO and an adatom, a finer k-mesh than the energies' moved an energy of adsorption by up to 0.04 eV (2.2%), a wider cell (where the site was the same) by 0.02 eV (1.0%), and more held layers by 0.08 eV (4.1%), where the percentages are of those energies' mean size.", "method": "Plane-wave PAW DFT. rev-vdW-DF2 made the structures and vibrations, from starts that learned potentials proposed, and r²SCAN+rVV10, optB88-vdW and RPBE are single points on those structures. optB88-vdW is close kin to rev-vdW-DF2, so their agreement shows little, and RPBE has no dispersion, so it binds large fragments too weakly. A star marks what is adsorbed. Each fragment is alone in its cell on a clean face, where a film that grows is crowded and rough. Energies are electronic, with no zero-point energy unless they say so. The slab is Al32Ir32, with its lowest 32 atoms held, in a cell of 1.02 nm² by 22.5 Å, with a dipole correction. Its k-mesh is 2×2 shifted for structures and 3×3 for energies, which are extrapolated from a Gaussian smearing of 0.2 eV. Each energy had a search for lower electronic states. rev-vdW-DF2's also tested for a magnet, and the other methods have spin only where it found one. Free molecules and solids were relaxed in rev-vdW-DF2 too, in cells and meshes of their own, and each method has one cutoff for them and the slab. Atoms count as bonded within 1.22 times the sum of their covalent radii plus 0.1 Å, and hollows of different stacking aren't told apart. Wavenumbers are with the slab held still, so by the reduced mass the stretch of a bond to one of its atoms is too low, by up to about half where that atom is much the lighter.", "search": "The learned potential PET-MAD relaxed 40 starts, which were made by docking it at random sites. It then tried 16 changes to the lowest. Another learned potential relaxed 96 more starts. DFT relaxed 8 of the proposed structures.", "known_errors": ["Against 9 binding energies of H, O and small molecules on Ru, Rh and Ir, derived from measurements, the mean absolute error was 0.33 eV (29% of the mean size) in rev-vdW-DF2, 0.49 (43%) in r²SCAN+rVV10, 0.33 (29%) in optB88-vdW and 0.29 (25%) in RPBE. In rev-vdW-DF2, all of them were too strong. RPBE's error is mostly that of NH₃ and two alkanes, which it binds too weakly or not at all. In rev-vdW-DF2, 7 differences between them of over 0.2 eV (0.61 on average) were 25% off, and 100% had the right sign. So rev-vdW-DF2 missed our pass mark (0.2 eV and 25%, with differences under 50% off and 85% right in sign). Trends between faces are barely tested. No measured case had a halogen, a precursor or a large ligand, or was on Mo or a compound.", "In all 26 whole reactions that were checked against tabulated enthalpies (of metal halides, carbonyls and RuO₄), all four methods put the way from the gaseous precursor to the film too far uphill, by a mean 1.6 to 1.9 eV a molecule (47% to 57% of the mean size). Their spread doesn't show this error, and how it's shared among the steps is unknown.", "A random 75 early fragments were searched again, about three times as hard and from another seed. In rev-vdW-DF2 that found a state over 0.1 eV lower (3% of a mean formation energy) in 6 of them, by at most 0.8 eV. The larger ones among them had had about 50 to 65 starts on PET-MAD, where later ones have 112."], "first_starts_that_became_something_else_on_PET-MAD": {"AlCl* + H*": 25, "AlH* + Cl*": 2}, "formation_energy_eV": {"reaction": "Al(solid) + HCl(g) → AlHCl*", "rev-vdW-DF2": -3.42, "r²SCAN+rVV10": -3.79, "optB88-vdW": -3.47, "RPBE": -3.03, "range": "0.76 eV, 22% of their mean size (0.37 eV without RPBE)", "signs": "agree"}, "in_rev-vdW-DF2": {"bonded": "Al to 2 Al and 2 Ir; H to 1 Ir", "bonds_to_the_slab_Å": {"Al1–Ir(s)": [2.38, 2.51], "Al1–Al(s)": [2.92, 2.93], "H3–Ir(s)": [1.64]}, "own_bonds_Å": {"Al1–Cl2": 2.1}, "bader_charge_e": 1.01, "bader_charges_e": {"Al1": 1.99, "Cl2": -0.8, "H3": -0.18}, "work_function_eV": {"clean": 5.22, "with_it": 5.35}, "d_band_centre_of_the_bonded_atoms_when_clean_eV": -1.69, "largest_move_of_a_slab_atom_Å": 0.21, "wavenumbers_cm-1": "37 63 125 193 212 230 571 583 1969", "poses_and_their_eV_above_it_on_the_structures_mesh": [["Al to 2 Al and 2 Ir; H to 1 Ir", 0.0], ["Al to 2 Al and 2 Ir; H to 1 Al", 0.77], ["Al to 2 Al and 2 Ir; Cl to 1 Al", 0.79], ["Al to 1 Ir; Cl to 1 Ir", 1.04]], "structure_Å": "Al1 0.00 0.00 1.80; Cl2 0.05 0.08 3.90; H3 1.25 1.69 1.55; Al(s) -1.72 1.39 -0.10; Al(s) 1.89 -1.16 -0.10; Ir(s) 0.99 1.39 -0.04; Ir(s) -0.77 -1.10 -0.16"}, "notes_on_the_results": {"doubts": ["It is 0.77 eV higher in rev-vdW-DF2 in the lowest pose found with no bond past the usual limit."]}, "run_times": ["a search for a fragment's poses with the learned potential PET-MAD (67 atoms): 111 s on 16 vCPUs (AMD EPYC).", "relaxations with a learned potential, and not DFT (67 atoms): 15 s on one shared H100.", "rev-vdW-DF2 relaxation of a slab, 9 runs (64 to 67 atoms): 18 to 113 s each on 16 vCPUs (AMD EPYC, Intel Xeon).", "rev-vdW-DF2 single point on a slab, with a search for lower electronic states, 3 runs (64 to 67 atoms): 18 to 174 s each on 16 vCPUs (AMD EPYC).", "r²SCAN+rVV10 single point on a slab, with a search for lower electronic states, 2 runs (64 to 67 atoms): 67 to 71 s each on 16 vCPUs (AMD EPYC).", "optB88-vdW single point on a slab, with a search for lower electronic states, 2 runs (64 to 67 atoms): 24 to 43 s each on 16 vCPUs (AMD EPYC, Intel Xeon).", "RPBE single point on a slab, with a search for lower electronic states, 2 runs (64 to 67 atoms): 18 to 39 s each on 16 vCPUs (AMD EPYC).", "rev-vdW-DF2 force constants of an adsorbate by finite differences in the DFT code (67 atoms): 277 s on 16 vCPUs (Intel Xeon)."]}